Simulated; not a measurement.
{"formula": "MgSbSe2Br", "space_group": "C2/m", "property": "Bader charges", "method": {"name": "r²SCAN+rVV10, with Bader's analysis of the density", "program": "our DFT code", "known_error": "In our tests on over 100 crystals, our DFT code's and VASP's mean charges of an element differed by 0.01 e in the median, and by about 0.3 e at most, in perchlorates, where our DFT code's match a calculation with all the electrons."}, "notes": ["A Bader charge is not an oxidation state: in a salt it's usually smaller, and in an alloy it also counts how the atoms share the space.", "Our own script averages the atoms' charges, and gives any maximum of the density on a bond between two like atoms of a non-metal or metalloid to those atoms.", "The values leave out spin–orbit coupling.", "The remaining notes are on the crystal's structure and ground state.", "The gap in r²SCAN+rVV10 is typically 20 to 30% too narrow, by our tests."], "values": {"mean_charges_e": {"Mg": 1.69, "Sb": 1.08, "Se": -0.97, "Br": -0.82}, "mean_basin_volumes_Å3": {"Mg": 6.0, "Sb": 24.2, "Se": 31.1, "Br": 36.9}}, "structure": {"cell": {"a": 13.069, "b": 3.947, "c": 10.029, "beta": 89.52}, "sites": [["Mg", "2a", 0, 0, 0], ["Mg", "2c", 0, 0, 0.5], ["Sb", "4i", 0.2893, 0, 0.1909], ["Se", "4i", 0.0748, 0, 0.7537], ["Se", "4i", 0.3615, 0, 0.947], ["Br", "4i", 0.372, 0, 0.57]], "relaxed_in": "r²SCAN+rVV10", "starting_structure": "a calculated one, made by putting other elements into a structure from the Materials Project or the Crystallography Open Database and relaxing it with the learned potential PET-OMat"}, "ground_state": {"method": "r²SCAN+rVV10", "program": "our DFT code", "energy_above_hull_meV_per_atom": 0, "magnetic_order": "none"}, "run_times": {"this_property": ["Our DFT code, r²SCAN+rVV10 single point with Bader charges (10 atoms, 160 k-points): 15 s on 16 vCPUs (Intel Xeon)."]}}